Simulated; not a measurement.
{"formula": "BS", "space_group": "R-3m", "property": "relaxed structure and formation energy", "method": {"name": "r²SCAN+rVV10", "program": "dft", "known_error": "On layered crystals in our tests, it missed measured formation enthalpies by 0.08 eV per atom and volumes by 1.9% on average. Its competing phases and elements may have used any of our builds. Put on one zero, their energies agreed within 0.13 meV per atom in nine of ten, but about one magnetic run in fifty ended in another state."}, "notes": ["A learned potential took the relaxation's first steps, and DFT finished it. No distortion of lower symmetry was looked for, except any that an order of spins or orbitals brings, so the crystal may be unstable against one.", "The hull is built from a list of measured and predicted phases of these elements, in the same method. Most of those were relaxed by a learned potential and then loosely by DFT, which in a few left the potential's cell as it was.", "The gap in r²SCAN+rVV10 is typically 20 to 30% too narrow, by our tests."], "structure": {"cell": {"a": 3.05, "c": 20.446}, "sites": [["B", "6c", 0, 0, 0.0415], ["S", "6c", 0, 0, 0.251]], "relaxed_in": "r²SCAN+rVV10", "before_relaxation": {"source": "a calculated one from the Open Quantum Materials Database", "space_group": "C2/m", "cell": {"a": 5.287, "b": 3.052, "c": 8.023, "beta": 101.98}, "sites": [["B", "4i", 0.0341, 0, 0.1083], ["S", "4i", 0.2656, 0, 0.7848]]}}, "values": {"formation_energy_eV_per_atom": -0.487, "energy_above_hull_meV_per_atom": 0, "cohesive_energy_eV_per_atom": 5.18, "band_gap_eV": 2.22, "gap_is_direct": false, "least_direct_gap_eV": 3.4, "density_g_per_cm3": 2.59, "volume_Å3_per_atom": 13.73, "magnetic_order": "none", "dimensions_of_bonding": 2, "is_polar": false, "nearest_neighbours_Å": {"B–B": 1.7, "B–S": 1.95}, "neighbours": {"B": "1 B at 1.70 Å and 3 S at 1.95 Å", "S": "3 B at 1.95 Å"}, "lowest_mixture_of_other_formulas": [{"formula": "B2S3", "space_group": "P2_1/c", "share_of_atoms": 0.781, "formation_energy_eV_per_atom": -0.479, "structure_is_from": "Alexandria"}, {"formula": "B6S", "space_group": "Pmna", "share_of_atoms": 0.219, "formation_energy_eV_per_atom": -0.316, "structure_is_from": "our own calculations"}], "energy_above_that_mixture_meV_per_atom": -43}, "measured": ["Measured: band gap 3.1 eV (rhombohedral layered r-BS, powder, 300 K, UV-visible absorption spectroscopy).", "Measured: optical gap 3.1 eV (rhombohedral (r-BS), powder, absorption onset at 400 nm, p-type, UV-vis absorption)."], "notes_on_the_results": {"notes": ["The crystal's relaxation began in space group C2/m with 4 atoms in the primitive cell, and ended within 0.03 Å of the higher symmetry of space group R-3m.", "Through its 3 S, B shares corners with 6 B (B–S–B 103°).", "The strongest bonds, judged by their lengths, form layers, and the shortest contact between those is S–S at 3.87 Å.", "The formation energy is relative to α-rhombohedral B and orthorhombic S₈.", "Another structure of this formula, one from our own calculations in space group C2/m, lies 2 meV per atom below the crystal, which counts as a tie, and its volume is about 3% larger.", "No moments survive from a start with parallel spins.", "The band gap is indirect, from the zone-boundary point k = (0, 0, 1.5) to a point near k = (0, 0.33, 0.47). The least direct gap lies at the zone-boundary point k = (0, 0, 1.5). Here k is in the reciprocal axes of the conventional cell."]}, "run_times": {"relaxation_and_ground_state": ["The learned potential PET-MAD, first guess at the structure, which DFT may not use (4 atoms): 13 s on 4 vCPUs (AMD EPYC).", "r²SCAN+rVV10 single point (4 atoms, 144 k-points, spin-polarised): 5 s on 4 vCPUs (AMD EPYC).", "r²SCAN+rVV10 relaxation, 2 runs (4 atoms): 5 s (160 k-points, 4 steps) and 8 s (144 k-points, 10 steps) on 4 vCPUs (AMD EPYC).", "r²SCAN+rVV10 relaxation (4 atoms, 720 k-points, 5 steps): 10 s on 16 vCPUs (AMD EPYC).", "r²SCAN+rVV10 single point with band energies, 2 runs (4 atoms, 200 k-points): 4 s (bands at 34 k-points) and 5 s (bands at 106 k-points) on 4 vCPUs (AMD EPYC).", "Together these used 5.3 vCPU-minutes."]}}